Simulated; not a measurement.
{"formula": "AgRuF6", "space_group": "F-43m", "property": "electric field gradients and quadrupole couplings", "method": {"name": "r²SCAN", "program": "dft", "known_error": "In our tests on 74 crystals, none a known magnet or with a U, 83 quadrupole couplings lay typically 10% from the measured ones, but small ones can be far off, and in four salts with nearly degenerate d orbitals Fe's Mössbauer splittings were mostly 1.6 to 3 times too large."}, "notes": ["The gradients are for atoms at rest. Vzz is the tensor's principal value of largest size. A coupling is the size of eQVzz/h, for the isotope's tabulated quadrupole moment Q (Stone, IAEA, INDC(NDS)-0833, 2021).", "The gradients are those of the magnetic state, whose order, uneven filling of the orbitals or slight distortion can give a site a gradient or an asymmetry that the structure's symmetry forbids. Where it makes a site's atoms differ, the largest is given. An NQR line leaves out the hyperfine field of that order, which would split it.", "The remaining notes are on the crystal's structure and ground state.", "r²SCAN can choose the wrong magnetic order, or give one to a crystal that really has none."], "caution": "The crystal's structure or ground state is in some doubt; see the notes after the results.", "values": {"sites": {"Ag": {"Vzz_1e21_V_per_m2": -0.005, "asymmetry": 0.0}, "Ru": {"Vzz_1e21_V_per_m2": -0.094, "asymmetry": 0.0, "isotope": "101Ru", "quadrupole_coupling_size_MHz": 1.05, "highest_NQR_line_MHz": 0.314}, "F": {"Vzz_1e21_V_per_m2": 12.3, "asymmetry": 0.36, "Vzz_axis": "along ⟨100⟩ (towards a neighbouring Ru)"}}}, "structure": {"cell": {"a": 7.846}, "sites": [["Ag", "4a", 0, 0, 0], ["Ru", "4c", 0.25, 0.25, 0.25], ["F", "24g", 0.488, 0.25, 0.25]], "relaxed_in": "r²SCAN", "starting_structure": "a calculated one from the Open Quantum Materials Database"}, "ground_state": {"method": "r²SCAN", "program": "dft", "energy_above_hull_meV_per_atom": 69, "magnetic_order": "antiferromagnetic"}, "notes_on_the_results": {"notes": ["By Löwdin's projections, F's p orbital along the axis of Vzz holds 1.71 electrons, and the two across it 1.90 each on average. These counts move charge from anions to cations, so they compare only between sites with like neighbours, and to about 0.03 electron. In our tests an imbalance of under 0.2 electron followed the gradient poorly.", "The remaining notes are on the crystal's structure and ground state.", "The crystal lies 69 meV per atom above another structure of this formula, one from Alexandria in space group R-3.", "In its magnetic order, a distortion strains the crystal by up to 0.2%, which is averaged out in the structure that is given.", "Without a U, the gap in r²SCAN of a compound with moments on an open d shell can be several times too narrow.", "The ground state leaves out spin–orbit coupling, which is strong on Ru, and can change or remove the moments, and with them the order and any gap."]}, "run_times": {"this_property": ["r²SCAN single point with electric field gradients (16 atoms, 216 k-points, spin-polarised): 24 s on 16 vCPUs (Intel Xeon).", "r²SCAN single point (16 atoms, 216 k-points, spin-polarised): 38 s on 16 vCPUs (Intel Xeon).", "Together these used 17 vCPU-minutes."]}}